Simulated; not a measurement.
{"formula": "La2RhGa7", "space_group": "P-4m2", "property": "electric field gradients and quadrupole couplings", "method": {"name": "r²SCAN", "program": "dft", "known_error": "In our tests on 74 crystals, 83 quadrupole couplings of various elements lay typically 10% from the measured ones, and within 25% four times in five, though small ones can be far off."}, "notes": ["The gradients are for atoms at rest. Vzz is the tensor's principal value of largest size. A coupling is the size of eQVzz/h, for the isotope's tabulated quadrupole moment Q (Stone, IAEA, INDC(NDS)-0833, 2021). A site's number counts its element's sites in the structure's order."], "caution": "Some of these results are doubtful; see the notes after them.", "structure": {"cell": {"a": 4.317, "c": 10.582}, "sites": [["La", "2g", 0, 0.5, 0.2469], ["Rh", "1a", 0, 0, 0], ["Ga", "1b", 0.5, 0.5, 0], ["Ga", "1c", 0.5, 0.5, 0.5], ["Ga", "1d", 0, 0, 0.5], ["Ga", "2g", 0, 0.5, 0.6366], ["Ga", "2g", 0, 0.5, 0.8757]], "relaxed_in": "r²SCAN", "starting_structure": "a calculated one from the Alexandria database"}, "values": {"sites": {"La": {"Vzz_1e21_V_per_m2": -3.91, "asymmetry": 0.2, "isotope": "139La", "quadrupole_coupling_size_MHz": 19.5, "highest_NQR_line_MHz": 4.16}, "Rh": {"Vzz_1e21_V_per_m2": -3.32, "asymmetry": 0.0}, "Ga1": {"Vzz_1e21_V_per_m2": -3.55, "asymmetry": 0.0, "Vzz_axis": "along c", "isotope": "69Ga", "quadrupole_coupling_size_MHz": 14.7, "highest_NQR_line_MHz": 7.35}, "Ga2": {"Vzz_1e21_V_per_m2": -5.92, "asymmetry": 0.0, "Vzz_axis": "along c", "isotope": "69Ga", "quadrupole_coupling_size_MHz": 24.5, "highest_NQR_line_MHz": 12.2}, "Ga3": {"Vzz_1e21_V_per_m2": -6.0, "asymmetry": 0.0, "Vzz_axis": "along c", "isotope": "69Ga", "quadrupole_coupling_size_MHz": 24.8, "highest_NQR_line_MHz": 12.4}, "Ga4": {"Vzz_1e21_V_per_m2": -0.61, "asymmetry": 0.95, "Vzz_axis": "along c (towards a neighbouring Ga)", "isotope": "69Ga", "quadrupole_coupling_size_MHz": 2.53, "highest_NQR_line_MHz": 1.45}, "Ga5": {"Vzz_1e21_V_per_m2": -5.57, "asymmetry": 0.09, "Vzz_axis": "at right angles to c", "isotope": "69Ga", "quadrupole_coupling_size_MHz": 23.0, "highest_NQR_line_MHz": 11.5}}}, "ground_state": {"method": "r²SCAN", "program": "dft", "energy_above_hull_meV_per_atom": 62, "magnetic_order": "none"}, "notes_on_the_results": {"notes": ["By Löwdin's projections, Ga2's p orbital along the axis of Vzz holds 0.78 electrons, and the two across it 0.64 each on average; Ga3's p orbital along the axis of Vzz holds 0.77 electrons, and the two across it 0.63 each on average; Ga5's p orbital along the axis of Vzz holds 0.83 electrons, and the two across it 0.72 each on average. These counts move charge from anions to cations, so they compare only between sites with like neighbours, and to about 0.03 electron. In our tests an imbalance of under 0.2 electron followed the gradient poorly.", "At La and Rh, a coarser mesh of k-points may change the gradient by up to a quarter, or by 0.04 × 10²¹ V/m² where it is small.", "Where the asymmetry is near 1, Vzz's sign and axis say little."]}, "run_times": {"this_property": ["r²SCAN single point with electric field gradients, 2 runs (10 atoms): 26 s (968 k-points) and 52 s (1,960 k-points) on 16 vCPUs (Intel Xeon).", "r²SCAN single point (10 atoms, 432 k-points): 28 s on 4 vCPUs (AMD EPYC).", "Together these used 23 vCPU-minutes."]}}